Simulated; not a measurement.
{"formula": "Tl2Pb2Te3", "space_group": "C2/m", "property": "band gap", "method": {"name": "HSE06, without phonons or spin–orbit coupling, but for the values that name the coupling", "program": "dft", "known_error": "In our tests on 56 compounds of Tl, Pb or Bi, HSE06 without spin–orbit coupling missed the measured gap by 0.5 eV on average, and was usually too wide."}, "notes": ["The change that spin–orbit coupling makes to the gap is from HSE06 made self-consistent with it.", "The gap with the coupling is the one to compare with measurement.", "In our tests on 16 gaps under 4 eV, HSE06 with the coupling was 0.2 eV narrower than measured on average, and it can be 1 eV narrower in an ionic crystal.", "Coordinates of k are in the reciprocal axes of the conventional cell.", "The remaining notes are on the crystal's structure and ground state.", "The ground state's two gaps alone don't show whether spin–orbit coupling has inverted the bands."], "caution": "Some of these results are doubtful; see the notes after them.", "values": {"band_gap_eV": 0.87, "gap_type": "indirect", "valence_top_at": "Γ", "conduction_bottom_at": "zone-boundary point k = (0.5, 0.5, −0.5)", "least_direct_gap_eV": 1.2, "least_direct_gap_at": "zone-boundary point k = (1, 0, −0.5)", "band_gap_with_spin_orbit_eV": 0.42, "least_direct_gap_with_spin_orbit_eV": 0.62}, "structure": {"cell": {"a": 15.307, "b": 4.617, "c": 6.982, "beta": 91.23}, "sites": [["Tl", "4i", 0.1034, 0, 0.4173], ["Pb", "4i", 0.3651, 0, 0.1368], ["Te", "2a", 0, 0, 0], ["Te", "4i", 0.2765, 0, 0.7513]], "relaxed_in": "r²SCAN+rVV10", "starting_structure": "a calculated one from the Alexandria database"}, "ground_state": {"method": "r²SCAN+rVV10", "program": "dft", "energy_above_hull_meV_per_atom": 66, "band_gap_eV": 0.72, "band_gap_with_spin_orbit_eV": 0.31, "magnetic_order": "none"}, "notes_on_the_results": {"notes": ["In so narrow a gap the coupling may have inverted the bands, which this calculation doesn't check."]}, "run_times": {"this_property": ["HSE06 single point with band energies, 3 runs (7 atoms): from 15 s (72 k-points, bands at 7 k-points) to 21 s (48 k-points, bands at 7 k-points) on 16 vCPUs, summing to 53 s.", "HSE06+SOC single point with band energies (7 atoms, 48 k-points, bands at 2 k-points): 2.1 min on 16 vCPUs (Intel Xeon).", "Together these used 47 vCPU-minutes."]}}